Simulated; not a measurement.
{"formula": "Bi4Te3S3", "space_group": "R3m", "property": "point defect", "of": {"defect": "Te vacancy", "site": ["Te", "3a", 0, 0, 0.1907]}, "method": {"name": "r²SCAN+rVV10 supercell at one k-point, searched from several starting structures in PBEsol, corrected for its size, and set against HSE06's band edges", "program": "VASP 6.6.1, with our DFT code for the band edges and the permittivity, and pydefect 0.10.1 for the correction", "known_error": "Seven anion vacancies' levels were 0.6 eV from measured ones on average; formation energies were 0.5 eV off for Schottky and Frenkel pairs, nearly all in halides, and a like calculation of neutral oxygen vacancies was 0.8 eV off."}, "notes": ["The remaining notes are on the crystal's structure and ground state.", "Without spin–orbit coupling, the gap in r²SCAN+rVV10 of a compound of Pb, Bi or Po can be far wider than the real one, as it is in PbTe and Bi₂Te₃.", "With spin–orbit coupling a gap in r²SCAN+rVV10 is usually too narrow, so it needn't be nearer the real one than the gap without."], "caution": "Some of these results are doubtful; see the notes after them.", "values": {"host_band_gap_eV": 0.73, "stable_charges": [2, 1, 0], "further_charges_may_be_stable": true, "transition_levels": [{"charges": "+2/+1", "above_valence_band_eV": 0.72, "below_conduction_band_eV": 0.01, "kind": "shallow donor"}, {"charges": "+1/0", "above_valence_band_eV": 0.73, "below_conduction_band_eV": 0.0, "kind": "shallow donor"}], "formation_energy_with_fermi_level_at_valence_band_top_eV": {"+2": -0.26, "+1": 0.47, "0": 1.19}, "formation_energy_with_fermi_level_in_mid_gap_eV": 0.47, "growth_for_these_energies": {"favours_the_defect": "most", "chemical_potentials_from_elements_at_0_K_eV": {"Te": -0.47}, "in_equilibrium_with": ["the phases into which the crystal would decompose, in its place", "elemental Bi", "solid Bi₂S₃ from the Materials Project", "solid Bi₂Te₂S from the Materials Project"]}, "opposite_growth": {"chemical_potentials_from_elements_at_0_K_eV": {"Te": 0.0}, "in_equilibrium_with": ["the phases into which the crystal would decompose, in its place", "elemental Te"], "adds_to_formation_energy_eV": 0.47}}, "structure": {"cell": {"a": 4.197, "c": 59.633}, "sites": [["Bi", "3a", 0, 0, 0], ["Bi", "3a", 0, 0, 0.1013], ["Bi", "3a", 0, 0, 0.4937], ["Bi", "3a", 0, 0, 0.6072], ["Te", "3a", 0, 0, 0.1907], ["Te", "3a", 0, 0, 0.4046], ["Te", "3a", 0, 0, 0.9103], ["S", "3a", 0, 0, 0.3038], ["S", "3a", 0, 0, 0.689], ["S", "3a", 0, 0, 0.7979]], "relaxed_in": "r²SCAN+rVV10", "starting_structure": "a calculated one from the Materials Project"}, "ground_state": {"method": "r²SCAN+rVV10", "program": "our DFT code", "energy_above_hull_meV_per_atom": 14, "magnetic_order": "none"}, "notes_on_the_results": {"notes": ["Charges from +2 to 0 were calculated, in a supercell of 70 atoms whose images lie 11.1 Å apart. There, at one mean-value k-point, away from Γ, VASP relaxed nine defect structures with PBEsol, and then, with r²SCAN+rVV10, the best at each charge that the defect held. A relaxation stops, often at its first step in the second functional, once it is predicted to gain under 4 meV more in the first or 8 meV in the second, and that gain is counted. One that runs out of steps may have up to 50 meV left. The size correction (after Kumagai and Oba) uses a static permittivity taken as 16 to 94 by axis. In our DFT code's perturbation theory with r²SCAN a polar vibration is too near zero in frequency to fix the permittivity, and that vibration is taken as real and very soft. Of three sites it is on the one that is lowest at a charge of +2, by 0.04 and 0.53 eV in PBEsol. Its other charges were started only there, and on another site its levels may differ.", "Aligned by the mean electrostatic potential, HSE06's valence-band top lies 0.15 eV below r²SCAN+rVV10's, and its conduction-band bottom 0.04 eV above r²SCAN+rVV10's, whose gap is 0.53 eV with the supercell's settings. Spin–orbit coupling is left out, and may narrow that gap by up to about 1 eV. Unless it is said below, a deep level stays put while those edges move, so its depth changes by that edge's shift.", "The level (+2/+1) is shallow: no deeper state of its electron was found by a search that began in PBEsol, and a hydrogen-like model with a calculated band mass of 0.29 free-electron masses binds it by under 0.01 eV. The level (+1/0) is shallow: no deeper state of its electron was found by a search that began in PBEsol, and a hydrogen-like model with a calculated band mass of 0.29 free-electron masses binds it by under 0.01 eV.", "At a charge of +2, its 3 nearest Bi (at first 3.02 Å away) move about 0.2 Å outwards.", "These energies put the crystal 14 meV per atom above its competing phases of other formulas, which is within the functional's error, so it is taken as level with them, which narrows the chemical potentials' range or fixes them.", "No run was made at a negative charge, since the search stops where PBEsol shows no level of the defect's own for more electrons, so such a state isn't ruled out.", "With the Fermi level less than 0.13 eV above the valence-band top its energy is below zero, so it would form until it had pushed the Fermi level back."]}, "run_times": {"this_property": ["Our DFT code, r²SCAN single point, 2 runs (10 atoms): 12 s (49 k-points) and 20 s (169 k-points) on 4 vCPUs (AMD EPYC).", "Our DFT code, r²SCAN single point with band energies, 4 runs (10 atoms, 100 k-points): from 13 s (bands at 7 k-points) to 35 s (bands at 55 k-points) on 4 vCPUs, summing to 88 s.", "Our DFT code, HSE06 single point (10 atoms, 49 k-points): 60 s on 16 vCPUs (AMD EPYC).", "Our DFT code, r²SCAN DFPT Γ-point phonons, permittivity and Born charges with their ground state (10 atoms, 169 k-points, 392-point k-mesh for the density and further k-points of its own for the field's response): 6.1 min on 16 vCPUs (Intel Xeon).", "pydefect, finite-size charge corrections, 11 runs: 2 to 8 s each on 4 vCPUs, summing to 40 s.", "Its runs, timed or not, include those on the perfect crystal, and any on an element, but not those behind its hull of competing phases."]}}